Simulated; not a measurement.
{"formula": "MgCdTe2", "space_group": "Cm", "property": "point defect", "of": {"defect": "interstitial Cd"}, "method": {"name": "HSE06 supercell at one k-point, with the atoms held where r²SCAN+rVV10 left them after a search in PBEsol, and corrected for its size", "program": "VASP 6.6.1, with our DFT code for the band gap and the permittivities, and pydefect 0.10.1 for the correction", "known_error": "This sort of defect wasn't checked systematically, but donors' levels deeper than 0.1 eV were 0.3 eV from measured ones on average, and anion vacancies' 0.5 eV."}, "notes": ["Charges from +2 to 0 were calculated, in a supercell of 48 atoms whose images lie 12.1 Å apart. There, at one mean-value k-point, away from Γ, VASP relaxed seven defect structures with PBEsol, and then, with r²SCAN+rVV10, the best at each charge that the defect held. A relaxation stops, often at its first step in the second functional, once it is predicted to gain under 4 meV more in the first or 8 meV in the second, and that gain is counted. One that runs out of steps may have up to 50 meV left. The size correction (after Kumagai and Oba) uses a static permittivity of 8.6 to 8.7 by axis.", "Each charge's spin was chosen at a k-point that splits degenerate levels, and in PBEsol unless another came close there, so a higher one may be the true one. Only its likeliest places were calculated, so a lower one may have been missed. Only the nearest neighbours are listed, so longer bonds may be left out.", "The remaining notes are on the crystal's structure and ground state.", "The gap in r²SCAN+rVV10 is typically 20 to 30% too narrow, by our tests.", "With spin–orbit coupling a gap in r²SCAN+rVV10 is usually too narrow, so it needn't be nearer the real one than the gap without."], "caution": "Some of these results are doubtful; see the notes after them.", "structure": {"cell": {"a": 15.197, "b": 4.586, "c": 7.92, "beta": 100.07}, "sites": [["Mg", "2a", 0, 0, 0], ["Mg", "2a", 0.2507, 0, 0.7508], ["Cd", "2a", 0.5011, 0, 0.5003], ["Cd", "2a", 0.7504, 0, 0.2471], ["Te", "2a", 0.065, 0, 0.6922], ["Te", "2a", 0.3123, 0, 0.4398], ["Te", "2a", 0.5613, 0, 0.1826], ["Te", "2a", 0.814, 0, 0.9322]], "relaxed_in": "r²SCAN+rVV10", "starting_structure": "a calculated one from the Alexandria database"}, "values": {"host_band_gap_eV": 2.39, "stable_charges": [2, 1, 0], "further_charges_may_be_stable": true, "transition_levels": [{"charges": "+2/+1", "above_valence_band_eV": 1.7, "below_conduction_band_eV": 0.69}, {"charges": "+1/0", "above_valence_band_eV": 1.87, "below_conduction_band_eV": 0.52}]}, "ground_state": {"method": "r²SCAN+rVV10", "program": "our DFT code", "energy_above_hull_meV_per_atom": 2, "magnetic_order": "none"}, "notes_on_the_results": {"notes": ["VASP then ran HSE06 on three of the defect's structures and on the perfect cell, with the atoms held. Those are the states that were stable in r²SCAN or might become so, and the hybrid hasn't tested any other charge. The valence-band top is the perfect cell's highest level, moved by r²SCAN's step from its k-point to the true top, and the gap of 2.4 eV is HSE06's by our DFT code. These values leave out spin–orbit coupling, which narrows the ground state's gap by 0.25 eV.", "As the Fermi level rises through the gap, the defect's charge goes from +2 to +1, then 0. (+2/+1) lies 1.70 eV above the valence-band top and 0.69 eV below the conduction-band bottom. (+1/0) lies 1.87 eV above the valence-band top and 0.52 eV below the conduction-band bottom. No negative state was found to be stable in the gap.", "Counting from the valence-band top, the study from r²SCAN+rVV10's energies, in the same gap, has (+2/+1) at 1.61 eV; (+1/0) at 1.79 eV.", "At a charge of +2, it has 4 Te at 2.82 to 2.87 Å, 4 Mg at 3.34 to 3.40 Å and 2 Cd at 3.34 to 3.39 Å. At a charge of +1, with one unpaired electron and 35% of the atoms' spin on one Cd, it has 4 Te at 2.92 to 2.96 Å, 2 Cd at 3.22 to 3.36 Å and 4 Mg at 3.23 to 3.35 Å. At a charge of 0, it has 2 Cd at 3.05 to 3.33 Å, 4 Te at 3.05 to 3.10 Å and 4 Mg at 3.10 to 3.26 Å.", "No run was made at a negative charge, since the search stops where PBEsol shows no level of the defect's own for more electrons, so such a state isn't ruled out.", "The charge +1 is stable by only 0.09 eV, which is within this method's error, so it may not be stable at all."]}, "run_times": {"this_property": ["Our DFT code, r²SCAN single point, 2 runs (8 atoms): 9 s (36 k-points) and 25 s (128 k-points) on 4 vCPUs.", "Our DFT code, r²SCAN single point with band energies (8 atoms, 36 k-points, bands at 100 k-points): 13 s on 16 vCPUs (AMD EPYC).", "Our DFT code, r²SCAN single point with band energies, 4 runs (8 atoms): from 8 s (36 k-points, bands at 10 k-points) to 24 s (80 k-points, bands at 4 k-points) on 4 vCPUs (AMD EPYC), summing to 51 s.", "Our DFT code, HSE06 single point with band energies (8 atoms, 36 k-points, bands at 1 k-point): 64 s on 16 vCPUs (AMD EPYC).", "Our DFT code, r²SCAN DFPT Γ-point phonons, permittivity and Born charges with their ground state (8 atoms, 72 k-points, further k-points of its own for the field's response): 1.8 min on 16 vCPUs (AMD EPYC).", "pydefect, finite-size charge corrections, 9 runs: 2 to 3 s each on 4 vCPUs (AMD EPYC), summing to 22 s.", "Its runs, timed or not, include those on the perfect crystal, and the semilocal search for the defect's structures."]}}